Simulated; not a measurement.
{"property": "migration barrier, by several methods", "host": "LaAlO3", "host_structure": "rhombohedral", "defect": "interstitial Cl", "charge": 1, "unpaired_electrons": 0, "definition": "The highest point of the lowest path that was found on which the guest can travel without end in at least one direction, counted from the defect's lowest form (a form is a relaxed local minimum), at a fixed charge and spin. As for diffusion in equilibrium, the path needn't pass through that form, though a guest that starts there has to get out of it first. The guest may take a host atom's site while that atom stays beside it (within 3.3 Å for the lowest form, unless the path has a lower one, and about 4.7 Å on the way, or 0.3 Å more in the larger cell). It leaves out the energy to form the defect, and any trapping at others. That path is r²SCAN's, for travel in all three dimensions, to within about 0.05 eV. A rough first look in r²SCAN tried the charges +1 and −1. This one was taken as the lowest of those over part of the gap. It needn't be the stable one at a given Fermi level.", "in_every_method": "The structures are r²SCAN's, in fixed supercells on the host's r²SCAN lattice, and the other methods' values are at those. A method shares the doubts of those that it builds on. There is no zero-point, thermal or spin–orbit term, and the two functionals have no added dispersion term. The values are for supercells with no spin polarisation, and a state with opposite moments on two parts of the defect can be lower. A charged cell has a uniform background, and no correction, which would nearly cancel in a barrier.", "check_against_measurements": "The only measured barriers of interstitials in oxides were of H, Li and He in TiO₂, SnO₂ and In₂O₃. The methods agreed far better with each other than with those. The search can miss a lower form or path, which no later method would mend, and a measured barrier can include trapping or be along a harder direction.", "methods": [{"method": "r²SCAN", "program": "dft", "how": "Plane-wave PAW DFT, on the host's r²SCAN lattice, with the supercell fixed and all atoms free. Forms were relaxed from many starts and joined by climbing-image elastic bands, in r²SCAN at 420 eV, in 80 sites with one mean-value k-point. The search then went on from its low forms and hops in 270 sites with the Γ point. In all it took 178 relaxations and 181 bands in r²SCAN. r²SCAN's barrier is from single points on the deciding structures, at 520 eV with one mean-value k-point. Those runs were made earlier, and aren't among the times below.", "known_error": "It missed 5 measured barriers in oxides by 0.42 eV on average (at worst 1.16 too low).", "barrier_eV": 1.7}, {"method": "HSE06", "program": "dft", "how": "r²SCAN's value, plus the change from r²SCAN to HSE06 in self-consistent single points, in 80 sites at 520 eV with one mean-value k-point.", "known_error": "It missed 5 measured barriers in oxides by 0.44 eV on average (at worst 1.17 too low).", "barrier_eV": 2.01}, {"method": "RPA+ on r²SCAN's orbitals", "program": "dft", "how": "r²SCAN's value, plus the change from r²SCAN to exact exchange with random-phase correlation and a local short-range correction, evaluated once on r²SCAN's orbitals. That is for the whole cell of 80 sites at 500 eV, without the cores' correlation, at the one k-point (½, ½, 0).", "known_error": "It missed 5 measured barriers in oxides by 0.47 eV on average (at worst 1.16 too low). Another k-point moved its change by up to 0.24 eV in a test with a small gap, and by 0.03 or less in four others.", "barrier_eV": 1.92, "each_run_with_its_scf": ["11.7 minutes on 32 vCPUs, with 19 GiB", "12.8 minutes on 32 vCPUs, with 20 GiB"]}, {"method": "RPA+ on HSE06's orbitals", "program": "dft", "how": "HSE06's value, plus the change from HSE06 to exact exchange with random-phase correlation and a local short-range correction, evaluated once on HSE06's orbitals. That is for the whole cell of 80 sites at 500 eV, without the cores' correlation, at the one k-point (½, ½, 0).", "known_error": "It missed 5 measured barriers in oxides by 0.47 eV on average (at worst 1.16 too low). Other k-points moved its change by up to 0.05 eV in five hops in Si and Ge.", "barrier_eV": 1.94, "each_run_with_its_scf": ["30.6 minutes on 32 vCPUs, with 28 GiB", "15.2 minutes on 32 vCPUs, with 28 GiB"]}, {"method": "CCSD(T) embedded in RPA+", "program": "dft", "how": "The value in RPA+ on HSE06's orbitals, plus the change when coupled cluster with singles, doubles and perturbative triples replaces it for 54 electrons on and around 1 Cl, 4 O, 3 Al and 2 La, in the same cell and at the same k-point. It keeps about 8 to 11 virtual natural orbitals for each occupied one, with an MP2 correction for more. The rest of the crystal stays in RPA+.", "known_error": "It missed 5 measured barriers in oxides by 0.46 eV on average (at worst 1.13 too low). A larger region or more virtual orbitals moved it by up to 0.03 eV in five simple closed-shell hops.", "barrier_eV": 2.01, "each_run_with_its_scf_and_rpa": ["34.8 minutes on 32 vCPUs, with 32 GiB", "37.1 minutes on 32 vCPUs, with 32 GiB"]}], "warnings_in_those_runs": {"correlation_precision": "With these settings, the correlated method runs partly below double precision."}, "structures": {"about": "r²SCAN's places in the smaller cell, in Å, of the atoms near the change, at the minimum and then at the saddle, where like atoms are paired by nearness. The saddle needn't lie beside the minimum, so the arrows needn't show a single hop, and an atom's periodic image may be nearer to the guest than the place that is shown. A star marks CCSD(T)'s region.", "unit_cell_ang": [[5.368, 0.0, 0.0], [-2.684, 4.649, 0.0], [0.0, 0.0, 13.11]], "supercell_ang": [[5.368, 3.099, 8.74], [-5.368, 3.099, 8.74], [0.0, -6.198, 8.74]], "atoms": ["Cl* 0.00 0.00 0.00 → 0.12 0.28 -0.43", "O* -0.56 -1.57 2.00 → -0.17 -0.86 0.97", "O* 0.81 -1.82 2.22 → 0.23 -2.03 2.36", "Al* 1.76 -0.99 0.94 → 1.61 -1.03 1.05", "Al* -1.51 -2.53 3.19 → -1.36 -2.50 3.15", "Al* -1.53 0.73 -1.43 → -1.66 0.75 -1.46", "O* -2.77 -1.81 1.93 → -2.62 -1.78 1.91", "O* -0.04 1.49 -2.32 → -0.19 1.43 -2.47", "La* -1.52 0.71 2.17 → -1.49 0.74 2.13", "La* -1.42 -2.54 -0.18 → -1.42 -2.53 -0.26", "O 1.24 -2.42 -0.20 → 1.34 -2.35 -0.29", "O 1.69 0.56 2.06 → 1.55 0.46 2.19", "O -1.61 -0.92 4.23 → -1.43 -0.85 4.10", "O -1.23 -4.05 2.06 → -1.32 -4.11 2.14", "La 1.46 2.33 -0.21 → 1.54 2.47 -0.15", "O -1.22 -0.90 -2.33 → -1.39 -0.96 -2.29", "O -1.62 2.23 -0.30 → -1.63 2.35 -0.41", "O 2.71 -0.19 -0.33 → 2.80 -0.14 -0.04", "La 1.37 -0.93 -2.42 → 1.40 -1.01 -2.49", "O -2.77 -0.17 -0.29 → -2.71 -0.06 -0.18", "O -0.12 -3.13 4.31 → -0.09 -3.18 4.39", "La 1.40 -0.87 4.31 → 1.34 -0.94 4.24", "La 1.40 -4.12 1.99 → 1.38 -4.08 2.04", "O 2.70 1.35 -2.47 → 2.56 1.27 -2.34", "O 0.02 2.73 1.82 → -0.02 2.72 1.82"]}, "run_times": ["r²SCAN single point, in the DFT code, 2 runs (81 atoms): 10 s each on 16 vCPUs (AMD EPYC).", "HSE06 single point, in the DFT code, 2 runs (81 atoms): 41 to 42 s each on 16 vCPUs (AMD EPYC).", "RPA+ single point on r²SCAN's orbitals, in the DFT code, 2 runs (81 atoms): 700 to 771 s each on 32 vCPUs (AMD EPYC).", "RPA+ single point on HSE06's orbitals, in the DFT code, 2 runs (81 atoms): 912 to 1,840 s each on 32 vCPUs (AMD EPYC).", "CCSD(T) within RPA+ single point on HSE06's orbitals, in the DFT code, 2 runs (81 atoms): 2,088 to 2,228 s each on 32 vCPUs (AMD EPYC)."]}